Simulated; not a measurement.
{"formula": "ZrInBi", "space_group": "I4/mmm", "property": "electric field gradients and quadrupole couplings", "method": {"name": "r²SCAN+rVV10", "program": "dft", "known_error": "In our tests on 74 crystals, 83 quadrupole couplings of various elements lay typically 10% from the measured ones, and within 25% four times in five, though small ones can be far off."}, "notes": ["The gradients are for atoms at rest. Vzz is the tensor's principal value of largest size. A coupling is the size of eQVzz/h, for the isotope's tabulated quadrupole moment Q (Stone, IAEA, INDC(NDS)-0833, 2021, and for Bi arXiv:2503.19488). The gradients are calculated with harder PAW data than usual, which can change the gradients at elements other than Bi by about a tenth.", "Spin–orbit coupling is left out, which can move the gradients at and beside In and Bi. In our tests it moved some heavy elements' by next to nothing, and Bi's in Bi₂Se₃ by over half."], "caution": "Some of these results are doubtful; see the notes after them.", "values": {"sites": {"Zr": {"Vzz_1e21_V_per_m2": 4.62, "asymmetry": 0.91, "isotope": "91Zr", "quadrupole_coupling_size_MHz": 19.7, "highest_NQR_line_MHz": 5.28}, "In": {"Vzz_1e21_V_per_m2": -3.51, "asymmetry": 0.0, "isotope": "115In", "quadrupole_coupling_size_MHz": 65.6, "highest_NQR_line_MHz": 10.9}, "Bi": {"Vzz_1e21_V_per_m2": -24.3, "asymmetry": 0.0, "Vzz_axis": "along c (towards a neighbouring In)", "isotope": "209Bi", "quadrupole_coupling_size_MHz": 248, "highest_NQR_line_MHz": 41.3}}}, "structure": {"cell": {"a": 4.604, "c": 14.459}, "sites": [["Zr", "4c", 0, 0.5, 0], ["In", "4e", 0, 0, 0.1418], ["Bi", "4e", 0, 0, 0.3488]], "relaxed_in": "r²SCAN+rVV10", "starting_structure": "a calculated one from the Alexandria database"}, "ground_state": {"method": "r²SCAN+rVV10", "program": "dft", "energy_above_hull_meV_per_atom": 94, "magnetic_order": "none"}, "notes_on_the_results": {"notes": ["By Löwdin's projections, Bi's p orbital along the axis of Vzz holds 1.18 electrons, and the two across it 1.07 each on average. These counts move charge from anions to cations, so they compare only between sites with like neighbours, and to about 0.03 electron. In our tests an imbalance of under 0.2 electron followed the gradient poorly.", "At Zr and In, a coarser mesh of k-points may change the gradient by up to a quarter, or by 0.04 × 10²¹ V/m² where it is small.", "Where the asymmetry is near 1, Vzz's sign and axis say little."]}, "run_times": {"this_property": ["r²SCAN+rVV10 single point with electric field gradients (6 atoms, 2,700 k-points, 800 eV cutoff): 29 s on 16 vCPUs (AMD EPYC).", "r²SCAN+rVV10 single point with electric field gradients (6 atoms, 1,200 k-points, 800 eV cutoff): 29 s on 4 vCPUs (AMD EPYC).", "r²SCAN+rVV10 single point (6 atoms, 576 k-points): 35 s on 4 vCPUs (Intel Xeon).", "Together these used 12 vCPU-minutes."]}}